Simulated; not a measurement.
{"formula": "Sc3Sn7", "space_group": "Cmmm", "property": "plasma frequency and Fermi velocity", "method": {"name": "r²SCAN", "program": "The DFT code and BoltzTraP2 26.3.1", "known_error": "In our tests on 28 metals, its plasma frequencies missed the measured ones by 13% in the median and were mostly too high, most of all in the magnets Fe and FeSn, at 1.7 and 2.6 times the measured."}, "notes": ["BoltzTraP2 interpolated the bands from 2760 irreducible k-points. The sums over the Fermi surface are at 300 K, without spin–orbit coupling. The plasma frequency is Drude's, unscreened. All electrons are taken to have one mean free path λ, which isn't calculated. Correlations that make electrons heavier are left out.", "The remaining notes are on the crystal's structure and ground state.", "r²SCAN puts grey tin, the reference for Sn, about 0.1 eV per atom too far below white tin, the metal (against the real difference in Mehl et al., arXiv:2010.07168). So a metal's formation energy can be about 0.1 eV too high for each Sn atom, as our fit to measured intermetallics also finds, with a wide scatter. That changes its energy above the hull only where elemental Sn is a competing phase."], "structure": {"cell": {"a": 4.297, "b": 25.705, "c": 4.299}, "sites": [["Sc", "2a", 0, 0, 0], ["Sc", "4j", 0, 0.3106, 0.5], ["Sn", "2c", 0.5, 0, 0.5], ["Sn", "4i", 0, 0.211, 0], ["Sn", "4i", 0, 0.4019, 0], ["Sn", "4j", 0, 0.098, 0.5]], "relaxed_in": "r²SCAN", "starting_structure": "a calculated one, made by putting other elements into a structure from the Materials Project or the Crystallography Open Database and relaxing it with the learned potential PET-OMat"}, "values": {"plasma_frequency_eV": 3.88, "rms_fermi_velocity_1e5_m_per_s": 6.28, "resistivity_times_mean_free_path_1e-16_ohm_m2": 22.2, "lowest_plasma_frequency_eV": 2.83, "highest_plasma_frequency_eV": 4.39, "resistivity_times_mean_free_path_along_best_axis_1e-16_ohm_m2": 17.9, "resistivity_times_mean_free_path_along_worst_axis_1e-16_ohm_m2": 36.8}, "ground_state": {"method": "r²SCAN", "program": "dft", "energy_above_hull_meV_per_atom": 44, "magnetic_order": "none"}, "notes_on_the_results": {"notes": ["The plasma frequency is 4.39 eV along a, 4.24 along c and 2.83 along b, with a root mean square of 3.88. On their own k-mesh, these sums have 0.35 states per eV and atom at the Fermi level.", "The resistivity times λ is 17.9 × 10⁻¹⁶ Ω m² along a, 19.1 along c and 36.8 along b, with a harmonic mean of 22.2."]}, "run_times": {"this_property": ["r²SCAN single point with band energies, 10 runs (10 atoms, 243 k-points): from 10 s (bands at 85 k-points) to 46 s (bands at 1,380 k-points) on 16 vCPUs, summing to 3.6 min.", "BoltzTraP2, band interpolation and Boltzmann transport, 5 runs (10 atoms): from 4 s (6 bands, 85 irreducible k-points) to 49 s (7 bands, 2,760 irreducible k-points) on 4 vCPUs (AMD EPYC), summing to 74 s.", "Together these used 63 vCPU-minutes."]}}